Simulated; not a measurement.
{"formula": "Ru4Al3B2", "space_group": "P4/mmm", "property": "dilute substitutional solute", "of": {"solute": "Co"}, "method": {"name": "r²SCAN supercell, relaxed in a fixed cell and corrected for its strain", "program": "dft", "known_error": "In pure non-magnetic metals, plain r²SCAN missed 22 measured heats of solution by 0.13 eV on average and up to 0.5, 32 changes of volume by 0.6 Å³ and up to 3.8, with transition metals' the worst, and 18 bindings with a vacancy by 0.07 eV and up to 0.2, and all three heats at saturation were 0.3 to 0.7 eV too high; no compound was checked."}, "notes": ["One atom of Co took the place of one of Ru or Al or B in a supercell of 72 atoms that repeats every 10.3 Å, and the atoms were relaxed in the fixed cell. Each of six unlike sites was calculated.", "An element's sites are numbered in the order in which the structure lists them."], "values": {"replaces": "Ru", "site": ["Ru", "4j", 0.3239, 0.3239, 0], "heat_of_solution_from_its_element_eV": -0.53, "chemical_potential_of_the_replaced_atom_for_that_heat_from_its_element_eV": -0.92, "heat_of_solution_at_saturation_eV": 0.0, "change_of_volume_Å3_per_solute_atom": -4.1}, "structure": {"cell": {"a": 8.484, "c": 2.926}, "sites": [["Ru", "4j", 0.3239, 0.3239, 0], ["Ru", "4l", 0.2551, 0, 0], ["Al", "1b", 0, 0, 0.5], ["Al", "1d", 0.5, 0.5, 0.5], ["Al", "4o", 0.1536, 0.5, 0.5], ["B", "4k", 0.1942, 0.1942, 0.5]], "relaxed_in": "r²SCAN", "starting_structure": "a calculated one from the Materials Project"}, "ground_state": {"method": "r²SCAN", "program": "dft", "energy_above_hull_meV_per_atom": 0, "magnetic_order": "none"}, "notes_on_the_results": {"notes": ["Its heat of solution on Ru1 is −0.53 eV, counted from ferromagnetic fcc Co (space group Fm-3m, lower in r²SCAN than its usual form), so dissolving it gives off heat. That is for the growth of the host that favours the solute most, with a chemical potential, counted from the element at 0 K, of −0.92 eV for Ru, in equilibrium with solid RuAl₂ from the Materials Project and solid RuB₂ from the Materials Project. The heat would be 0.04 eV on Ru2, 0.28 eV on Al3, 0.32 eV on Al1, 0.43 eV on Al2 and 2.58 eV on B, in the growth that favours each. So those differences needn't be site preferences. The Co prefers the site of Ru1 to that of Al3 by 1.56 eV where the host is grown poorest in Ru, the site of Al3 to that of Ru1 by 0.11 eV where it is poorest in Al, and the site of Al3 to that of Ru1 by 0.09 eV where it is poorest in B. At saturation the heat on Ru1 is 0.00 eV, with chemical potentials, counted from the elements at 0 K, of −0.22 eV for Co and −0.61 eV for Ru, in equilibrium with solid Ru₂Al₃ from the Materials Project and solid CoB from the Materials Project. With little or no cost even then, it may dissolve far beyond the dilute limit, or form a compound that isn't listed. r²SCAN puts the magnetic metal Co too low in energy beside many of its compounds, so a heat that is counted from it may be some tenths of an eV too high, above all where the solute loses its moment.", "With the Co on Ru1, relaxing moves the nearest atoms: 2 B by 0.05 Å inwards; 4 Al by 0.02 Å inwards. The Co ends 0.02 Å off the site, and as nearest neighbours has 2 B at 2.07 Å and 4 Al at 2.52 Å. By the cell's stress and the host's bulk modulus, each atom of Co would shrink the crystal by 4.1 Å³, or 35% of a mean atom's volume. For the fixed cell's strain, 0.01 eV has been taken off its energy there. The Co has next to no moment.", "On Ru2 the Co would change the volume by −1.7 Å³, has a moment of 0.91 μB, and has 4 B at 2.22 Å and 2 Al at 2.54 Å. On Al3 it would change the volume by −1.3 Å³, has a moment of 2.10 μB, and has 4 Al at 2.41 to 3.06 Å, 8 Ru at 2.58 to 2.82 Å and 2 B at 2.62 Å. On Al1 it would change the volume by −1.6 Å³, has a moment of 1.97 μB, and has 4 B at 2.27 Å and 8 Ru at 2.64 Å. On Al2 it would change the volume by −1.2 Å³, has a moment of 2.23 μB, and has 8 Ru at 2.55 Å and 6 Al at 2.95 Å. On B it would change the volume by +8.1 Å³, has a moment of 1.98 μB, and has 3 Al at 2.28 to 2.70 Å and 6 Ru at 2.32 to 2.39 Å.", "No site between the atoms was calculated. Each cell was relaxed again after the Co had been pushed 0.3 Å off its place, so that no symmetry could hold it. That gained no more than 0.02 eV. A lower form may still have been missed. Zero-point motion and the entropy of vibrations are left out."]}, "run_times": {"this_property": ["Choice of a supercell: 2 s on 16 vCPUs (AMD EPYC).", "r²SCAN single point, 15 runs: from 11 s (18 atoms, 768 k-points) to 7.0 min (72 atoms, 192 k-points, spin-polarised) on 16 vCPUs (AMD EPYC), summing to 27 min.", "r²SCAN relaxation in a fixed cell, 25 runs (72 atoms, 3×3×3 k-mesh): from 21 s (4 steps) to 3.3 min (spin-polarised, 5 steps) on 16 vCPUs (AMD EPYC), summing to 32 min.", "Together these used 16 vCPU-hours.", "Its runs, timed or not, include those on the perfect crystal, but not any shared ones behind its elements' energies and its competing phases."]}}